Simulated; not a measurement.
{"formula": "NiCl2", "space_group": "R-3m", "property": "the electronic and static permittivities, Born charges and optical vibrations at Γ", "method": {"name": "the dielectric response, starting from the crystal as relaxed in r²SCAN+U+rVV10 (U = 2.4 eV on Ni)", "program": "our DFT code", "run_in": "r²SCAN+U+rVV10, with HSE06's ε∞", "by_quantity": ["birefringence: HSE06, on the structure from r²SCAN+U+rVV10, of the electrons alone, at long wavelengths; in size", "electronic permittivity: HSE06, on the structure from r²SCAN+U+rVV10", "refractive index: HSE06, on the structure from r²SCAN+U+rVV10, of the electrons alone, at long wavelengths"], "in_general": "Perturbation theory gives the electronic permittivity and, except in most magnets, the Born charges. Where it can't take the ground state's functional, another stands in. Harmonic vibrations give the ions' part. Against measurements, r²SCAN's electronic permittivity was typically 5% off (HSE06's 2%), at worst 31% high or 66% low, and the top frequency 3%. Across 120 crystals, r²SCAN's static permittivity was typically 4% off below 20, and 21% above. Our DFT code gives the electrons' response and force constants. A repeat uses VASP. Our own scripts take slopes where runs give only forces or Berry phases, impose symmetry and sum rules, find the modes, and apply Gonze and Lee's formulas."}, "caution": "Some of these results are doubtful; see the notes after them.", "structure": {"cell": {"a": 3.467, "c": 17.231}, "sites": [["Ni", "3a", 0, 0, 0], ["Cl", "6c", 0, 0, 0.2562]], "relaxed_in": "r²SCAN+U+rVV10 (U = 2.4 eV on Ni)", "starting_structure": "a measured one from the Crystallography Open Database"}, "values": {"electronic_permittivity": "3.58 (in HSE06, on the structure from r²SCAN+U+rVV10)", "static_permittivity": 5.3, "refractive_index": "1.893 (in HSE06, on the structure from r²SCAN+U+rVV10)", "birefringence": "0.225 (in HSE06, on the structure from r²SCAN+U+rVV10)", "lowest_optical_vibration_at_Γ_in_cm⁻¹": "173 (in r²SCAN+U+rVV10)", "highest_vibration_at_Γ_without_the_longitudinal_shift_in_cm⁻¹": "283 (in r²SCAN+U+rVV10)", "highest_vibration_at_Γ_with_the_longitudinal_shift_in_cm⁻¹": 301}, "notes_on_the_results": {"notes": ["Our DFT code calculated the vibrations at Γ and the Born charges in r²SCAN+U+rVV10, from the forces and the Berry phases with atoms moved, for the relaxed crystal, in its magnetic order. Perturbation theory here doesn't take that functional with spin, so the electronic permittivity is HSE06's, on the same structure. The field's k-mesh was a little too coarse. So the response is corrected by half of the change that PBEsol+U shows from that mesh to a converged one, since HSE06's electronic permittivity changed by about that share in our tests. Uncorrected, its mean is 3.56. In our tests HSE06's electronic permittivity was 5% below the measured one in MnO, and 7 to 25% below PBEsol+U's in four oxides.", "Electronic permittivity ε∞, with the ions held: 3.86 in the plane of a and b and 3.03 along c, with a mean of 3.58. Well below the gap and above the vibrations, the mean gives a refractive index of 1.893, and the birefringence is 0.225, with the lower index for a field along c.", "Born charges in e, as means over directions: Ni +1.83 (principal values +1.10, +2.20 and +2.20), Cl −0.92 (principal values −1.10, −1.10 and −0.55).", "Static permittivity, with the ions free and the cell held: 6.30 in the plane of a and b and 3.42 along c, with a mean of 5.34. Of the 1.75 that the ions add to the mean, 1.62 comes from the vibration at 225 cm⁻¹ (kinetic energy 55% Ni and 45% Cl). The polar vibrations' mean frequency, weighted by what each adds and taken over inverse squares, is 228 cm⁻¹.", "Optical vibrations at Γ, without the longitudinal shift, in cm⁻¹: 173 (×2), 225* (×2), 271, 283*. Those marked * are infrared-active. The lowest one's kinetic energy is 100% Cl, and the highest one's 55% Ni and 45% Cl. With the field that a long polar wave brings, the highest frequency in any direction is 301 cm⁻¹.", "For comparison, the crystal was relaxed again and calculated wholly in PBEsol, with a U of 6.2 eV on Ni, without dispersion forces. Its volume there is 8.2% larger. That gives a mean electronic permittivity of 3.55 and a static one of 5.12, with the lowest vibration at 167 cm⁻¹."], "on_the_method": {"caveats": ["Our DFT code calculated the vibrations at Γ and the Born charges in r²SCAN+U+rVV10, from the forces and the Berry phases with atoms moved, for the relaxed crystal, in its magnetic order. Perturbation theory here doesn't take that functional with spin, so the electronic permittivity is HSE06's, on the same structure. The field's k-mesh was a little too coarse. So the response is corrected by half of the change that PBEsol+U shows from that mesh to a converged one, since HSE06's electronic permittivity changed by about that share in our tests. Uncorrected, its mean is 3.56. In our tests HSE06's electronic permittivity was 5% below the measured one in MnO, and 7 to 25% below PBEsol+U's in four oxides."]}}, "run_times": {"this_calculation": ["Our DFT code, r²SCAN+U+rVV10 finite-difference Γ-point phonons with their ground state (6 atoms, 100 k-points, spin-polarised): 93 s on 16 vCPUs (AMD EPYC).", "Our DFT code, r²SCAN+U+rVV10 single point with Berry-phase polarisation (6 atoms, 7×7×7 k-mesh, spin-polarised): 25 s on 4 vCPUs (AMD EPYC).", "Our DFT code, r²SCAN+U+rVV10 single point with Berry-phase polarisation, 3 runs (6 atoms, 7×7×7 k-mesh, spin-polarised): 28 s each on 16 vCPUs (AMD EPYC), summing to 84 s.", "Our DFT code, HSE06 single point (6 atoms, 25 k-points, spin-polarised): 10 s on 16 vCPUs (AMD EPYC).", "Our DFT code, HSE06 DFPT permittivity and Born charges with their ground state (6 atoms, 25 k-points, spin-polarised): 4.5 min on 16 vCPUs (AMD EPYC).", "Our DFT code, PBEsol+U single point, 2 runs (6 atoms, spin-polarised): 6 s (100 k-points) and 9 s (432 k-points) on 4 vCPUs (AMD EPYC).", "Our DFT code, PBEsol+U single point with band energies, 6 runs (6 atoms, spin-polarised): from 7 s (289 k-points, bands at 11 k-points) to 11 s (432 k-points, bands at 61 k-points) on 4 vCPUs (AMD EPYC), summing to 54 s.", "Our DFT code, PBEsol+U DFPT permittivity and Born charges with their ground state, 2 runs (6 atoms, spin-polarised): 19 s (25 k-points) and 91 s (128 k-points, 128-point k-mesh for the field's response in a reduced basis, 400-point k-mesh for the sum of the electric susceptibility) on 4 vCPUs (AMD EPYC).", "Our DFT code, PBEsol+U relaxation, 3 runs (6 atoms, spin-polarised): from 7 s (100 k-points, 2 steps) to 26 s (100 k-points, 11 steps) on 4 vCPUs (AMD EPYC), summing to 47 s.", "Our DFT code, PBEsol+U DFPT Γ-point phonons, permittivity and Born charges with their ground state (6 atoms, 128 k-points, 128-point k-mesh for the field's response in a reduced basis, 576-point k-mesh for the sum of the electric susceptibility, spin-polarised): 64 s on 16 vCPUs (AMD EPYC).", "Together these used 2.6 vCPU-hours."]}}